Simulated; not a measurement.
{"formula": "ZnAl2O4", "space_group": "Fd-3m", "property": "the elastic constants, and the bulk, shear and Young's moduli", "method": {"name": "small strains, starting from the crystal as relaxed in r²SCAN+D3", "program": "our DFT code", "run_in": "r²SCAN+D3", "as_run": ["Our DFT code strained the relaxed crystal, in r²SCAN+D3."], "in_general": "The cell is strained slightly along each independent direction, its atoms are relaxed, and the elastic constants are read from the stresses, in the ground state's own method and magnetic order. The moduli are Hill's means for a dense polycrystal at 0 K. They say how a perfect crystal gives at first, and nothing of when it yields or breaks. Our DFT code, VASP or ABINIT gives the forces and stresses, and our own scripts fit the constants to them. Outside our DFT code they also relax the atoms, and they correct VASP's stress for its cutoff."}, "notes": ["Our DFT code strained the relaxed crystal, in r²SCAN+D3."], "values": {"bulk_modulus_in_GPa": 217, "shear_modulus_in_GPa": 111, "Young's_modulus_in_GPa": 283}, "structure": {"origin_choice": 2, "cell": {"a": 8.054}, "sites": [["Zn", "8a", 0.125, 0.125, 0.125], ["Al", "16d", 0.5, 0.5, 0.5], ["O", "32e", 0.2641, 0.2641, 0.2641]], "relaxed_in": "r²SCAN+D3", "starting_structure": "a measured one from the Crystallography Open Database"}, "notes_on_the_results": {"notes": ["Elastic constants in GPa (atoms relaxed under strains of about 1%): C₁₁ = 310, C₁₂ = 170, C₄₄ = 150.", "A polycrystal, by Hill's mean: bulk modulus 217 GPa, shear modulus 111 GPa, Young's modulus 283 GPa, Poisson's ratio 0.28."]}, "run_times": {"this_calculation": ["Our DFT code, r²SCAN+D3 relaxation in a fixed cell for the elastic constants, 3 runs (14 atoms, 5×5×5 k-mesh): from 5 s (1 step) to 34 s (5 steps) on 4 vCPUs (AMD EPYC), summing to 73 s."]}}